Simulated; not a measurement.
{"formula": "Cu2V2O7", "space_group": "Fdd2", "property": "phonon spectrum", "method": {"name": "harmonic phonons by finite displacements in r²SCAN", "program": "The DFT code for the forces and phonopy 4.13 for the interpolation, with our own scripts for the force constants and sums", "known_error": "In our tests of r²SCAN on magnetic insulators, mostly with a U, the highest optical frequency at Γ, without any longitudinal shift, was typically 1% from the measured one and at worst 35% (17 crystals), and the entropy, which lacks the spins' part, up to 22% too low (4)."}, "notes": ["The force constants are from frozen waves at 5 distinct wavevectors, on a superlattice that is at least 10 Å across.", "The LO–TO splitting is from Born charges and ε∞ found by perturbation theory with PBEsol+U, on the crystal as relaxed in PBEsol+U, with a U of 7 eV on Cu and 2.4 eV on V, so the longitudinal modes and the highest frequency are less sure than the rest.", "The optical frequencies at Γ are without the shift of the longitudinal modes.", "The sums over the modes are given whether or not the crystal survives to each temperature, and leave out anharmonicity, thermal expansion and the spins' part.", "An instability between the calculated wavevectors could be missed, as could a weak one to a uniform strain.", "The Debye temperature is that of a Debye spectrum with the same mean frequency, and can lie far from the usual one, which rests on the sound waves.", "Wavevectors q are in the reciprocal axes of the conventional cell. After ≡ comes the shortest equivalent one.", "The remaining notes are on the crystal's structure and ground state.", "A real form can lie above another if it is made at high pressure or temperature. DFT can also misrank two forms, as r²SCAN puts rutile above anatase, and hcp Co above bcc.", "r²SCAN can choose the wrong magnetic order, or give one to a crystal that really has none."], "caution": "Some of these results are doubtful; see the notes after them.", "structure": {"cell": {"a": 8.594, "b": 20.524, "c": 6.371}, "sites": [["Cu", "16b", 0.1184, 0.0851, 0], ["V", "16b", 0.0958, 0.3002, 0.7309], ["O", "8a", 0, 0, 0.3985], ["O", "16b", 0.0562, 0.248, 0.2713], ["O", "16b", 0.0586, 0.3563, 0.5279], ["O", "16b", 0.0987, 0.0883, 0.7036]], "relaxed_in": "r²SCAN", "starting_structure": "a measured one from the Crystallography Open Database"}, "values": {"has_imaginary_modes": false, "highest_frequency_cm-1": 992, "optical_frequencies_at_gamma_cm-1": [44, 48, 61, 72, 72, 77, 94, 103, 110, 112, 124, 139, 145, 156, 173, 176, 183, 187, 206, 214, 223, 243, 244, 264, 273, 288, 290, 296, 300, 315, 329, 329, 349, 355, 359, 361, 366, 380, 384, 398, 415, 418, 430, 449, 454, 493, 516, 539, 557, 684, 714, 729, 767, 776, 795, 854, 857, 863, 891, 918, 919, 928, 979], "highest_longitudinal_frequency_at_gamma_cm-1": 992, "frequencies_at_zone_boundary_cm-1": {"q = (1/2, 1/2, 1/2)": [33, 44, 66, 71, 81, 84, 91, 99, 110, 116, 124, 127, 132, 135, 144, 150, 160, 162, 196, 204, 206, 220, 220, 230, 238, 248, 252, 257, 274, 293, 293, 306, 313, 324, 329, 330, 341, 346, 349, 355, 366, 376, 400, 410, 413, 428, 468, 478, 490, 513, 550, 557, 693, 698, 742, 762, 801, 816, 861, 870, 885, 902, 923, 939, 940, 960], "q = (0, 1, 0)": [41, 41, 50, 50, 53, 53, 67, 67, 89, 89, 107, 107, 119, 119, 123, 123, 156, 156, 188, 188, 202, 202, 222, 222, 251, 251, 259, 259, 284, 284, 299, 299, 328, 328, 342, 342, 352, 352, 364, 364, 386, 386, 407, 407, 425, 425, 450, 450, 506, 506, 550, 550, 720, 720, 755, 755, 788, 788, 859, 859, 884, 884, 919, 919, 979, 979], "q = (1, 0, 0)": [59, 59, 72, 72, 83, 83, 86, 86, 99, 99, 116, 116, 126, 126, 147, 147, 164, 164, 177, 177, 214, 214, 230, 230, 237, 237, 254, 254, 288, 288, 297, 297, 324, 324, 326, 326, 342, 342, 369, 369, 377, 377, 412, 412, 426, 426, 475, 475, 493, 493, 546, 546, 708, 708, 743, 743, 830, 830, 864, 864, 883, 883, 924, 924, 948, 948], "q = (0, 0, 1) ≡ (1, 1, 0)": [65, 65, 73, 73, 83, 83, 98, 98, 104, 104, 107, 107, 127, 127, 128, 128, 167, 167, 180, 180, 214, 214, 228, 228, 238, 238, 273, 273, 273, 273, 296, 296, 321, 321, 329, 329, 340, 340, 369, 369, 380, 380, 412, 412, 426, 426, 474, 474, 493, 493, 548, 548, 709, 709, 743, 743, 827, 827, 869, 869, 880, 880, 925, 925, 947, 947]}, "dispersion_cm-1": {"(ζ, 0, 0)": {"ζ = 0": [0, 0, 0, 48, 52, 61, 72, 77, 77, 94, 103, 110, 112, 125, 139, 148, 156, 173, 176, 183, 187, 206, 214, 223, 243, 260, 264, 273, 288, 290, 300, 300, 319, 329, 329, 349, 356, 359, 361, 366, 382, 384, 398, 415, 419, 430, 449, 455, 493, 516, 539, 557, 684, 729, 743, 767, 795, 854, 857, 858, 863, 918, 919, 928, 940, 985], "ζ = 1/2*": [42, 45, 58, 66, 69, 74, 80, 89, 93, 99, 104, 116, 118, 121, 126, 139, 149, 171, 182, 184, 197, 215, 219, 222, 238, 245, 270, 270, 287, 288, 295, 299, 310, 318, 338, 341, 354, 358, 361, 366, 369, 382, 409, 413, 422, 429, 456, 470, 487, 513, 546, 551, 689, 723, 745, 747, 813, 850, 860, 861, 874, 905, 918, 934, 936, 966], "ζ = 1": [59, 59, 72, 72, 83, 83, 86, 86, 99, 99, 116, 116, 126, 126, 147, 147, 164, 164, 177, 177, 214, 214, 230, 230, 237, 237, 254, 254, 288, 288, 297, 297, 324, 324, 326, 326, 342, 342, 369, 369, 377, 377, 412, 412, 426, 426, 475, 475, 493, 493, 546, 546, 708, 708, 743, 743, 830, 830, 864, 864, 883, 883, 924, 924, 948, 948]}, "(0, ζ, 0)": {"ζ = 0": [0, 0, 0, 44, 49, 61, 72, 72, 81, 94, 103, 110, 112, 124, 139, 145, 156, 173, 176, 183, 187, 206, 214, 223, 243, 244, 272, 276, 288, 290, 296, 300, 315, 329, 329, 349, 355, 359, 361, 366, 380, 391, 398, 415, 418, 431, 449, 454, 493, 522, 539, 557, 714, 729, 747, 767, 776, 795, 857, 863, 879, 891, 918, 919, 979, 992], "ζ = 1/2*": [25, 26, 40, 46, 49, 57, 70, 74, 83, 84, 104, 115, 117, 117, 136, 138, 144, 169, 183, 188, 190, 208, 219, 221, 244, 247, 267, 274, 278, 293, 294, 300, 328, 328, 329, 348, 353, 358, 360, 366, 383, 389, 401, 412, 421, 429, 449, 452, 497, 516, 543, 555, 716, 726, 749, 761, 781, 793, 857, 862, 880, 889, 918, 919, 978, 987], "ζ = 1": [41, 41, 50, 50, 53, 53, 67, 67, 89, 89, 107, 107, 119, 119, 123, 123, 156, 156, 188, 188, 202, 202, 222, 222, 251, 251, 259, 259, 284, 284, 299, 299, 328, 328, 342, 342, 352, 352, 364, 364, 386, 386, 407, 407, 425, 425, 450, 450, 506, 506, 550, 550, 720, 720, 755, 755, 788, 788, 859, 859, 884, 884, 919, 919, 979, 979]}, "(0, 0, ζ)": {"ζ = 0": [0, 0, 0, 44, 48, 65, 72, 72, 77, 94, 103, 110, 113, 124, 139, 145, 156, 173, 176, 184, 187, 206, 222, 223, 244, 244, 264, 273, 288, 290, 296, 300, 315, 329, 329, 351, 355, 359, 366, 366, 380, 384, 398, 415, 418, 430, 454, 458, 493, 516, 542, 557, 684, 714, 767, 776, 795, 808, 854, 857, 891, 902, 919, 928, 953, 979], "ζ = 1/2*": [53, 57, 59, 64, 74, 75, 91, 91, 113, 117, 122, 127, 137, 140, 140, 151, 154, 164, 181, 216, 216, 218, 231, 231, 232, 245, 253, 257, 275, 284, 304, 307, 310, 312, 334, 335, 335, 339, 360, 361, 364, 377, 399, 409, 415, 426, 467, 480, 487, 513, 552, 555, 698, 700, 740, 773, 798, 811, 862, 867, 890, 893, 925, 937, 949, 953], "ζ = 1": [65, 65, 73, 73, 83, 83, 98, 98, 104, 104, 107, 107, 127, 127, 128, 128, 167, 167, 180, 180, 214, 214, 228, 228, 238, 238, 273, 273, 273, 273, 296, 296, 321, 321, 329, 329, 340, 340, 369, 369, 380, 380, 412, 412, 426, 426, 474, 474, 493, 493, 548, 548, 709, 709, 743, 743, 827, 827, 869, 869, 880, 880, 925, 925, 947, 947]}}, "density_of_states": {"bin_width_cm-1": 50, "percent_of_modes": [2, 10, 11, 6, 9, 8, 10, 7, 6, 5, 3, 2, 0, 1, 3, 2, 3, 6, 5, 2]}, "mean_frequency_cm-1": 382, "mean_frequency_by_element_cm-1": {"Cu": 189, "V": 406, "O": 431}, "debye_temperature_of_the_mean_frequency_K": 733, "widest_gap_cm-1": 127, "branch_groups": [{"branches": 46, "range_cm-1": [0, 431], "kinetic_energy_percent": {"O": 58, "Cu": 25, "V": 17}}, {"branches": 4, "range_cm-1": [449, 522], "kinetic_energy_percent": {"O": 80, "Cu": 11}}, {"branches": 2, "range_cm-1": [539, 557], "kinetic_energy_percent": {"O": 55, "V": 43}}, {"branches": 2, "range_cm-1": [684, 729], "kinetic_energy_percent": {"O": 75, "V": 25}}, {"branches": 12, "range_cm-1": [735, 992], "kinetic_energy_percent": {"O": 78, "V": 21}}], "zero_point_energy_meV_per_atom": 71.1, "vibrational_free_energy_meV_per_atom": {"50 K": 71, "100 K": 69, "200 K": 58, "298 K": 39, "600 K": -51, "1000 K": -226}, "vibrational_entropy_J_per_K_mol_atoms": {"50 K": 2.2, "100 K": 6.3, "200 K": 14.5, "298 K": 21.2, "600 K": 35.7, "1000 K": 47.7}, "isochoric_heat_capacity_J_per_K_mol_atoms": {"50 K": 3.9, "100 K": 8.6, "200 K": 15.0, "298 K": 18.4, "600 K": 22.7, "1000 K": 24.0}, "isochoric_specific_heat_at_298_K_J_per_g_K": 0.595, "mean_on_site_force_constant_N_per_m": {"Cu": 193, "V": 735, "O": 247}, "rms_displacement_along_one_axis_at_298_K_Å": null, "rms_displacement_along_one_axis_at_0_K_Å": null, "rms_displacement_by_axis_at_298_K_Å": null}, "ground_state": {"method": "r²SCAN", "program": "dft", "energy_above_hull_meV_per_atom": 8, "magnetic_order": "antiferromagnetic"}, "notes_on_the_results": {"notes": ["No mode is imaginary at the wavevectors that were calculated. Between them the interpolation dips to 14i cm⁻¹ in a few modes, which is probably its own error.", "The zone's boundary is listed only where a wave doubles the cell. The softest mode there has 45% of its kinetic energy on O, 44% on Cu and 10% on V. O moves furthest.", "The displacements are unsettled and may be far off, and the sums at 50 to 200 K are less sure than the rest, since they rest on the longest waves, which the interpolation makes too soft.", "The forces are those of its calculated antiferromagnetic order at 0 K.", "The dispersion's lines are in the reciprocal axes of the conventional cell, and run from Γ up to the wave that doubles the primitive cell. A point with * is interpolated, which is least sure for the lowest branches, and can make a real mode imaginary. At ζ = 0 the longitudinal modes have their shift for that direction. Here the interpolation may well make the lowest modes too soft.", "The remaining notes are on the crystal's structure and ground state.", "The crystal lies 8 meV per atom above another structure of this formula, a measured one (COD 9009357) in space group C2/c.", "Without a U, the gap in r²SCAN of a compound with moments on an open d shell can be several times too narrow."]}, "run_times": {"this_property": ["r²SCAN single point, 152 runs (spin-polarised): from 32 s (22 atoms, 96 k-points) to 2.5 min (44 atoms, 48 k-points) on 16 vCPUs (AMD EPYC), summing to 3.3 h.", "PBEsol+U single point, 4 runs (22 atoms, spin-polarised): from 16 s (25 k-points, light settings) to 37 s (48 k-points) on 4 vCPUs (AMD EPYC), summing to 1.7 min.", "PBEsol+U single point (22 atoms, 135 k-points, spin-polarised): 27 s on 16 vCPUs (AMD EPYC).", "PBEsol+U search for the lowest filling of the orbitals, 2 runs (22 atoms, 9 k-points, spin-polarised, light settings): 13 to 28 s each on 4 vCPUs (AMD EPYC).", "PBEsol+U relaxation (22 atoms, 48 k-points, spin-polarised, 7 steps): 24 s on 16 vCPUs (AMD EPYC).", "PBEsol+U single point with band energies, 2 runs (22 atoms, 135 k-points, spin-polarised): 35 s (bands at 25 k-points) and 56 s (bands at 90 k-points) on 16 vCPUs (AMD EPYC).", "PBEsol+U DFPT permittivity and Born charges with their ground state (22 atoms, 75 k-points, 144-point k-mesh for the field's response in a reduced basis, spin-polarised): 7.5 min on 16 vCPUs (AMD EPYC).", "phonopy, phonon spectrum and thermal properties from given force constants (22 atoms): 6 s on 4 vCPUs (AMD EPYC).", "phonopy, phonon density of states from given force constants (22 atoms): 3 s on 4 vCPUs (AMD EPYC).", "phonopy, phonon dispersion from given force constants (22 atoms): 2 s on 4 vCPUs (AMD EPYC).", "Together these used 56 vCPU-hours."]}}